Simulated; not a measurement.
{"formula": "CrPd5S", "space_group": "P4/mmm", "property": "magnetocrystalline anisotropy and orbital moments", "method": {"name": "r²SCAN with spin–orbit coupling, in the projected form, by second variation, summed by tetrahedra", "program": "dft", "known_error": "On 20 ferromagnetic metals in our tests, given their measured structures and orders, it had the measured easy direction for 16 and the anisotropy constant within a factor of two for 10, but another order can reverse its sign. r²SCAN has no unique form for spins that can tilt. On 60 random magnets with small cells, in the DFT code but with smearing, older PAW data and coarser k-meshes, the spin–orbit part in its multicollinear form, which we trust less, differed from the projected form's by a median of 21%, and had the other sign for 6. In the projected form, second variation came within 10% of self-consistent runs for 56 of the 58 of those that had both."}, "notes": ["In the calculated order, spins are opposed in all of the Cr–Cr pairs at 3.93 Å and in none at 5.56 Å. The real crystal's pattern can be another.", "The anisotropy is for 0 K, and includes the dipolar energy. We haven't tested the orbital moments against measurements.", "The remaining notes are on the crystal's structure and ground state.", "r²SCAN can give a metal moments that are too large, or that the real one lacks, and can choose the wrong order."], "structure": {"cell": {"a": 3.93, "c": 6.879}, "sites": [["Cr", "1a", 0, 0, 0], ["Pd", "1c", 0.5, 0.5, 0], ["Pd", "4i", 0, 0.5, 0.2865], ["S", "1d", 0.5, 0.5, 0.5]], "relaxed_in": "r²SCAN", "starting_structure": "a calculated one from the Alexandria database"}, "values": {"anisotropy_constant_MJ_per_m3": 1.03, "anisotropy_energy_meV_per_magnetic_atom": 0.68, "easy_axis": "c", "direction_is_clear_of_the_k_point_error": true, "orbital_moments_μB": {"spins along c": {"Cr": 0.031}, "spins along [110]": {"Cr": 0.028}}}, "ground_state": {"method": "r²SCAN", "program": "dft", "energy_above_hull_meV_per_atom": 86, "magnetic_order": "antiferromagnetic"}, "notes_on_the_results": {"notes": ["Spin–orbit coupling is added to the collinear state by second variation. In r²SCAN the spin moments within atomic spheres are Cr ±3.55 μB.", "The easy axis is c. Spins at right angles to it, along [110], cost 0.68 meV per magnetic atom more, so K = 1.03 MJ/m³, to within about 0.13 from the k-points and how they are summed.", "In meV per magnetic atom, the energy along [110] less that along c is made of +0.48 from spin–orbit coupling in second variation with smearing, +0.18 from removing the smearing and +0.02 from the dipolar fields between the atoms (without a sample's shape). Half the change in each element's spin–orbit energy is Cr −0.03, Pd +0.50, S +0.00. That splits what two elements cause together equally between them, and would add up to the first part if second order were exact.", "Orbital moments are means over a site's atoms, projected on orthogonalised (Löwdin) atomic orbitals, in second variation, and positive where parallel to the atom's spin.", "The dipolar part is summed over the spin density of the run without spin–orbit coupling. It leaves out each atom's field on itself, taking an atom to be all the points that lie nearest to it.", "In its projected form, r²SCAN sees the spin density only along the direction that is being tested, so a tilt of the spins away from that direction has no exchange field.", "The finest k-mesh has 6,561 points. The directions' energies are summed on it by tetrahedra, which have no smearing but converge more slowly with the k-mesh. The density, the spin and orbital moments and the elements' shares have a Gaussian smearing of 0.1 eV. The PAW data and the cutoff, of 528 eV, are the defaults of the DFT code."]}, "run_times": {"this_property": ["r²SCAN single point (14 atoms, 243 k-points, spin-polarised): 56 s on 4 vCPUs (Intel Xeon).", "NumPy and SciPy, dipolar sum over the spin density: 16 s on 4 vCPUs (Intel Xeon).", "r²SCAN single point with force-theorem magnetic anisotropy, continued from the converged state, 2 runs (14 atoms, 243 k-points, spin-polarised): 10 min (1,944-point k-mesh for the non-self-consistent bands) and 24 min (6,561-point k-mesh for the non-self-consistent bands) on 4 vCPUs (Intel Xeon).", "Together these used 2.4 vCPU-hours."]}}